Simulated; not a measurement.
{"material": "P-3m1 PtSe₂(0001) on P6₃/mmc LiNbO₂(0001)", "family": "metals on semiconductors and insulators", "design": {"substrate": "LiNbO2", "film": "PtSe2", "fit": 1}, "method": "One abrupt interface between two stoichiometric slabs in vacuum, at 0 K, with the film strained to the substrate. Indices are on the axes of each space group's standard setting. Each crystal was relaxed beforehand in r²SCAN+rVV10 in VASP. The learned potential PET-MAD ranked its faces and endings, and with D3 chose the arrangement, and but for magnetic metals and some other magnets set the film's thinning and inner displacements and each slab's far face, which DFT holds as they are. r²SCAN+rVV10 in our DFT code (PAW, 480 eV, dipole correction) relaxed up to 6 Å on each side of the interface, and the same atoms of each slab alone, for up to three pairs of endings. The values are those of the pair with the highest work of separation less the cost of its two cuts, which is the potential's less what the bare slabs gain in DFT. Band edges are those of the unstrained bulk crystals in HSE06, plus any spin–orbit shift from r²SCAN in VASP, lined up by the atoms' potentials in each slab's middle, and followed to the interface along any field there.", "check_against_measurements": {"summary": "The barriers were compared with published measurements on 249 pairs, whatever face was measured and with a pair's two barriers related by its measured gap, and were 0.45 eV off for electrons and 0.53 for holes (root mean square), with the largest misses on wide gaps. Their differences between two substrates under one metal beat predicting none, though for electrons only narrowly without the gaps of over 5 eV, but those between two metals on one substrate didn't: they were 0.44 eV off against 0.38, though 70% of those measured at 0.2 eV or more had the right sign. The works were compared with those of 62 pairs, mostly from liquid drops on ceramics or glass and then raised by 28% (the median by which the solid metals' calculated surface energies exceed their liquids' measured surface tensions), and were 0.76 J/m² too high on average, most of all on nitrides, SiC and diamond, and their differences were worse than predicting none (1.04 against 0.54 J/m²). The dipole is unchecked. Where two metals' barriers were calculated to differ by 0.65 eV or more, the measured difference was typically a third of that, so a ranking of metals is the calculation's, and may not hold in real contacts. The 25 electron barriers that were calculated at 0.6 eV or less, with 1.5 eV or more for holes, were 0.5 eV too low on average. About a fifth of the library was added after this comparison: most of its magnets, ordered alloys and semimetals, every crystal of over 24 atoms, and those with Pr, Nd or a noble gas. Eleven electron barriers with those metals, seven of them Cr's, were then 0.77 eV off, or 0.43 without Cr on BN, which was 2.2 eV too low. Three more were stopped unfinished.", "properties": {"electron barrier": {"bar": "missed, with an error in a change of substrate of 0.63 eV, against a bar of 0.40 and 1.31 for predicting no change", "least_change_taken_as_resolved": "0.65 eV"}, "hole barrier": {"bar": "missed, with an error in a change of substrate of 0.80 eV, against a bar of 0.40 and 1.71 for predicting no change", "least_change_taken_as_resolved": "0.8 eV"}}, "failed": {"a barrier's change between two metals on one substrate": "an error of 0.44 eV, against a bar of 0.40 and 0.38 for predicting no change", "work of separation": "an error in a change of 1.04 J/m², against a bar of 0.45 and 0.54 for predicting no change"}}, "known_limit": "Against measurements of liquid metals on crystals with a gap, this method's works of separation did worse than predicting no change. They are those of ideal, clean faces, and can be many times the measured ones, above all on diamond, SiC and nitrides.", "warnings": ["Nothing tests how far the two crystals would react in time, or whether this interface could be grown. Other faces, endings or oxygen contents can give very different values."], "caution": "Some of these results are doubtful; see the notes after them.", "substrate": {"formula": "LiNbO2", "space_group": "P6_3/mmc", "lattice_lengths_A": [2.896, 2.896, 10.366], "face": "(0001)", "cells_in_the_ending": 2, "outer_planes_before_relaxing": "Li, O₂ at 1.3 Å, Nb₂ at 2.6 Å", "on_the_relaxed_bare_face": "each element's outermost atom lies at a depth of 0.0 Å for Li, 0.9 Å for O and 2.2 Å for Nb", "hse06_gap_eV": 2.36, "r2scan_rvv10_gap_without_spin_orbit_coupling_eV": 1.85, "spin_orbit_coupling_included": true, "bare_ionisation_energy_eV": 1.8, "bare_electron_affinity_eV": -0.56}, "film": {"formula": "PtSe2", "space_group": "P-3m1", "lattice_lengths_A": [3.73, 3.73, 5.346], "face": "(0001)", "cells_in_the_ending": 1, "outer_planes_before_relaxing": "Se, Pt at 1.3 Å, Se at 2.6 Å", "on_the_relaxed_bare_face": "each element's outermost atom lies at a depth of 0.0 Å for Se and 1.3 Å for Pt", "note": "The lattice lengths are the unstrained crystal's, and the bare levels the strained film's.", "bare_work_function_eV": 4.98}, "fit": "7 cells of PtSe₂(0001) on 12 of LiNbO₂(0001), with [5-4-10] along [10-10], in 87.2 Å² and 255 atoms; the film is strained by +1.7% and +1.7% in the plane and −2.4% along its normal", "values": {"electron_barrier_eV": 2.19, "hole_barrier_eV": 0.17, "work_of_separation_J_per_m2": 0.74, "shortest_distance_across_A": 2.56, "interface_dipole_eV": 3.35}, "standard_errors": {"electron_barrier_eV": 0.2, "hole_barrier_eV": 0.2, "interface_dipole_eV": 0.2}, "definitions": {"electron_barrier_eV": "The substrate's conduction edge less the Fermi level.", "hole_barrier_eV": "The Fermi level less the substrate's valence edge.", "work_of_separation_J_per_m2": "The energy to part the interface into two relaxed slabs, with the film still strained.", "shortest_distance_across_A": "The shortest distance between an atom of the substrate and one of the film.", "interface_dipole_eV": "How far joining raises the film's levels against the substrate's, from where a common vacuum level puts them.", "standard_errors": "Rough allowances for tied endings, a field in a slab, charge in r²SCAN's bands or a semimetal's gap on the k-mesh. They aren't statistical, and leave out the method's own error."}, "search": ["the learned potential PET-MAD, with D3's dispersion, relaxed 32 placings, and has a work of separation of 1.09 J/m² for this one", "LiNbO₂(0001) is made neutral by a partly filled outer plane, and ends, before relaxing and in 2 cells of its face, in Li, O₂ at 1.3 Å, Nb₂ at 2.6 Å", "PtSe₂ ends, before relaxing and in one cell of its face, in Se, Pt at 1.3 Å, Se at 2.6 Å"], "other_endings": [], "bonding": "shortest distance across 2.56 Å (Se–Li, the film's atom first); contacts within 1.17 times their covalent radii and 0.7 Å of both atoms' shortest: Se–Li 5.7 per nm² at 2.56–2.84 Å", "structure": {"cell_A": [[-8.688, 5.016, 0.0], [-8.688, -5.016, 0.0], [0.0, 0.0, 50.4]], "symbols": "Li O O Nb Nb O O Li Li O O Nb Nb O O Li Li O O Nb Nb O O Li Li O O Nb Nb O O Li Li O O Nb Nb O O Li Li O O Nb Nb O O Li Li O O Nb Nb O O Li Li O O Nb Nb O O Li Li O O Nb Nb O O Li Li O O Nb Nb O O Li Li O O Nb Nb O O Li Li O O Nb Nb O O Li Li O O Nb Nb O O Li Li O O Nb Nb O O Li Li O O Nb Nb O O Li Li O O Nb Nb O O Li Li O O Nb Nb O O Li Li O O Nb Nb O O Li Li O O Nb Nb O O Li Li O O Nb Nb O O Li Li O O Nb Nb O O Li Li O O Nb Nb O O Li Li O O Nb Nb O O Li Li O O Nb Nb O O Li Se Pt Se Se Pt Se Se Pt Se Se Pt Se Se Pt Se Se Pt Se Se Pt Se Se Pt Se Se Pt Se Se Pt Se Se Pt Se Se Pt Se Se Pt Se Se Pt Se Se Pt Se Se Pt Se Se Pt Se Se Pt Se Se Pt Se Se Pt Se Se Pt Se", "substrate_atoms": 192, "positions_from_the_learned_potential_A": [[-17.33, 0.02, 7.59], [-10.11, -4.16, 8.42], [-11.6, 3.33, 8.5], [-2.91, 1.67, 9.75], [-4.33, -0.83, 9.81], [-1.46, 0.83, 11.09], [-11.57, 3.35, 11.12], [-8.69, 5.01, 12.36], [-2.88, 0.01, 12.36], [-2.9, 1.67, 13.63], [-4.34, -0.84, 13.63], [-10.14, -4.18, 14.95], [-2.9, -1.67, 14.95], [-2.9, 1.67, 16.27], [-4.34, -0.84, 16.27], [0.0, 0.0, 17.54], [-2.9, -0.0, 17.54], [-10.14, -4.18, 18.81], [-2.9, -1.67, 18.81], [-2.9, 1.67, 20.13], [-4.34, -0.84, 20.13], [-10.14, -4.18, 21.46], [-2.9, -1.67, 21.46], [-0.01, -0.01, 22.74], [-2.89, 0.01, 22.73], [-11.58, -3.34, 23.99], [-4.36, -0.84, 23.96], [-10.13, -4.17, 25.33], [-2.91, -1.68, 25.27], [-2.94, 1.66, 26.61], [-4.32, -0.82, 26.55], [-2.92, -0.01, 27.69], [-12.99, 2.53, 7.59], [-5.76, -1.66, 8.42], [-15.95, 0.82, 8.5], [-7.25, -0.84, 9.75], [-8.68, -3.34, 9.81], [-5.8, -1.68, 11.09], [-15.91, 0.84, 11.12], [-13.03, 2.5, 12.36], [-7.23, -2.5, 12.36], [-7.24, -0.84, 13.63], [-8.69, -3.34, 13.63], [-5.79, -1.67, 14.95], [-7.24, -4.18, 14.95], [-7.24, -0.84, 16.27], [-8.69, -3.34, 16.27], [-4.34, -2.51, 17.54], [-7.24, -2.51, 17.54], [-5.79, -1.67, 18.81], [-7.24, -4.18, 18.81], [-7.24, -0.84, 20.13], [-8.69, -3.34, 20.13], [-5.79, -1.67, 21.46], [-7.24, -4.18, 21.46], [-4.35, -2.51, 22.74], [-7.24, -2.5, 22.73], [-7.23, -0.83, 23.99], [-8.71, -3.35, 23.96], [-5.79, -1.67, 25.33], [-7.25, -4.19, 25.27], [-7.29, -0.85, 26.62], [-8.67, -3.33, 26.56], [-7.29, -2.53, 27.67], [-5.75, 0.02, 7.59], [-7.21, 0.85, 8.42], [-8.71, -1.68, 8.5], [-8.7, 1.67, 9.75], [-10.12, -0.83, 9.81], [-7.25, 0.83, 11.09], [-8.67, -1.66, 11.12], [-5.79, -0.01, 12.36], [-8.68, 0.01, 12.36], [-8.69, 1.67, 13.63], [-10.14, -0.84, 13.63], [-7.24, 0.84, 14.95], [-8.69, -1.67, 14.95], [-8.69, 1.67, 16.27], [-10.14, -0.84, 16.27], [-5.79, 0.0, 17.54], [-8.69, -0.0, 17.54], [-7.24, 0.84, 18.81], [-8.69, -1.67, 18.81], [-8.69, 1.67, 20.13], [-10.14, -0.84, 20.13], [-7.24, 0.84, 21.46], [-8.69, -1.67, 21.46], [-5.8, -0.01, 22.74], [-8.68, 0.01, 22.73], [-8.68, 1.68, 23.99], [-10.15, -0.84, 23.96], [-7.24, 0.84, 25.34], [-8.7, -1.67, 25.28], [-8.73, 1.65, 26.61], [-10.11, -0.81, 26.55], [-8.72, -0.03, 27.78], [-10.09, -2.49, 7.59], [-11.55, -1.66, 8.42], [-4.36, 0.82, 8.5], [-13.04, -0.84, 9.75], [-5.78, 1.68, 9.81], [-11.6, -1.68, 11.09], [-4.33, 0.84, 11.12], [-10.14, -2.51, 12.36], [-13.02, -2.5, 12.36], [-13.03, -0.84, 13.63], [-5.79, 1.67, 13.63], [-11.58, -1.67, 14.95], [-4.34, 0.84, 14.95], [-13.03, -0.84, 16.27], [-5.79, 1.67, 16.27], [-10.14, -2.51, 17.54], [-4.34, 2.51, 17.54], [-11.58, -1.67, 18.81], [-4.34, 0.84, 18.81], [-13.03, -0.84, 20.13], [-5.79, 1.67, 20.13], [-11.58, -1.67, 21.46], [-4.34, 0.84, 21.46], [-10.14, -2.51, 22.74], [-13.03, -2.5, 22.73], [-13.03, -0.83, 23.98], [-5.81, 1.66, 23.97], [-11.58, -1.67, 25.33], [-4.36, 0.83, 25.28], [-13.07, -0.85, 26.59], [-5.76, 1.69, 26.56], [-4.39, 2.49, 27.8], [-7.2, 2.53, 7.59], [-8.66, 3.36, 8.42], [-10.16, 0.82, 8.5], [-10.15, 4.17, 9.75], [-11.57, 1.68, 9.81], [-8.7, 3.34, 11.09], [-10.12, 0.84, 11.12], [-7.24, 2.5, 12.36], [-10.12, 2.51, 12.36], [-10.14, 4.18, 13.63], [-11.58, 1.67, 13.63], [-8.69, 3.34, 14.95], [-10.14, 0.84, 14.95], [-10.14, 4.18, 16.27], [-11.58, 1.67, 16.27], [-7.24, 2.51, 17.54], [-10.14, 2.51, 17.54], [-8.69, 3.34, 18.81], [-10.14, 0.84, 18.81], [-10.14, 4.18, 20.13], [-11.58, 1.67, 20.13], [-8.69, 3.34, 21.46], [-10.14, 0.84, 21.46], [-7.25, 2.5, 22.74], [-10.13, 2.51, 22.73], [-1.44, -0.83, 23.99], [-11.6, 1.67, 23.95], [-8.68, 3.35, 25.33], [-10.15, 0.83, 25.27], [-1.49, -0.86, 26.61], [-11.56, 1.69, 26.54], [-10.14, 2.51, 27.72], [-11.54, 0.02, 7.59], [-13.0, 0.85, 8.42], [-5.81, 3.33, 8.5], [-14.49, 1.67, 9.75], [-15.92, -0.83, 9.81], [-13.04, 0.83, 11.09], [-14.46, -1.66, 11.12], [-11.58, -0.01, 12.36], [-14.47, 0.01, 12.36], [-14.48, 1.67, 13.63], [-7.24, 4.18, 13.63], [-13.03, 0.84, 14.95], [-14.48, -1.67, 14.95], [-14.48, 1.67, 16.27], [-7.24, 4.18, 16.27], [-11.58, 0.0, 17.54], [-14.48, 0.0, 17.54], [-13.03, 0.84, 18.81], [-14.48, -1.67, 18.81], [-14.48, 1.67, 20.13], [-7.24, 4.18, 20.13], [-13.03, 0.84, 21.46], [-14.48, -1.67, 21.46], [-11.6, -0.0, 22.74], [-14.47, 0.0, 22.73], [-5.79, -3.34, 23.99], [-7.26, 4.17, 23.96], [-13.03, 0.84, 25.32], [-5.8, 3.34, 25.28], [-14.52, 1.65, 26.6], [-15.9, -0.81, 26.56], [-14.51, -0.0, 27.7], [-13.36, 1.35, 42.81], [-4.25, -1.52, 41.54], [-11.29, 2.06, 40.28], [-13.35, 1.35, 37.61], [-4.24, -1.52, 36.35], [-11.28, 2.06, 35.08], [-13.34, 1.34, 32.45], [-4.24, -1.52, 31.18], [-11.28, 2.07, 29.92], [-9.63, 0.63, 42.81], [-9.22, 2.78, 41.54], [-7.56, 1.35, 40.28], [-9.62, 0.63, 37.61], [-9.21, 2.78, 36.35], [-7.56, 1.35, 35.08], [-9.64, 0.62, 32.44], [-9.22, 2.78, 31.18], [-7.58, 1.34, 29.9], [-12.11, -2.24, 42.81], [-11.7, -0.09, 41.54], [-10.05, -1.52, 40.28], [-12.1, -2.23, 37.61], [-11.69, -0.08, 36.35], [-10.04, -1.52, 35.08], [-12.11, -2.23, 32.45], [-11.68, -0.09, 31.16], [-10.03, -1.53, 29.88], [-8.39, -2.95, 42.81], [-7.98, -0.8, 41.54], [-6.32, -2.24, 40.28], [-8.38, -2.95, 37.61], [-7.97, -0.8, 36.35], [-6.31, -2.24, 35.08], [-8.39, -2.97, 32.44], [-7.98, -0.81, 31.19], [-6.32, -2.24, 29.95], [-2.18, -0.8, 42.81], [-10.46, -3.67, 41.54], [-8.8, 4.93, 40.28], [-2.17, -0.8, 37.61], [-10.45, -3.67, 36.35], [-8.8, 4.93, 35.08], [-2.18, -0.8, 32.45], [-10.45, -3.67, 31.17], [-8.81, 4.93, 29.88], [-7.15, 3.5, 42.81], [-15.42, 0.63, 41.54], [-13.77, -0.8, 40.28], [-7.14, 3.5, 37.61], [-15.41, 0.63, 36.35], [-13.76, -0.8, 35.08], [-7.16, 3.49, 32.44], [-15.43, 0.62, 31.18], [-13.75, -0.83, 29.94], [-5.91, -0.09, 42.81], [-5.49, 2.06, 41.54], [-3.84, 0.63, 40.28], [-5.9, -0.08, 37.61], [-5.49, 2.07, 36.35], [-3.83, 0.63, 35.08], [-5.91, -0.09, 32.45], [-5.5, 2.05, 31.18], [-3.83, 0.64, 29.93]], "relaxed_positions_A": [[-17.33, 0.02, 7.59], [-10.11, -4.16, 8.42], [-11.6, 3.33, 8.5], [-2.91, 1.67, 9.75], [-4.33, -0.83, 9.81], [-1.46, 0.83, 11.09], [-11.57, 3.35, 11.12], [-8.69, 5.01, 12.36], [-2.88, 0.01, 12.36], [-2.9, 1.67, 13.63], [-4.34, -0.84, 13.63], [-10.14, -4.18, 14.95], [-2.9, -1.67, 14.95], [-2.9, 1.67, 16.27], [-4.34, -0.84, 16.27], [0.0, 0.0, 17.54], [-2.9, 0.0, 17.54], [-10.14, -4.18, 18.81], [-2.9, -1.67, 18.81], [-2.9, 1.67, 20.13], [-4.34, -0.84, 20.13], [-10.14, -4.18, 21.46], [-2.9, -1.67, 21.46], [-0.01, -0.0, 22.73], [-2.89, 0.01, 22.73], [-11.58, -3.34, 24.01], [-4.36, -0.84, 23.99], [-10.13, -4.17, 25.34], [-2.91, -1.68, 25.29], [-2.94, 1.66, 26.63], [-4.31, -0.82, 26.56], [-2.92, -0.01, 27.66], [-12.99, 2.53, 7.59], [-5.76, -1.66, 8.42], [-15.95, 0.82, 8.5], [-7.25, -0.84, 9.75], [-8.68, -3.34, 9.81], [-5.8, -1.68, 11.09], [-15.91, 0.84, 11.12], [-13.03, 2.5, 12.36], [-7.23, -2.5, 12.36], [-7.24, -0.84, 13.63], [-8.69, -3.34, 13.63], [-5.79, -1.67, 14.95], [-7.24, -4.18, 14.95], [-7.24, -0.84, 16.27], [-8.69, -3.34, 16.27], [-4.34, -2.51, 17.54], [-7.24, -2.51, 17.54], [-5.79, -1.67, 18.81], [-7.24, -4.18, 18.81], [-7.24, -0.84, 20.13], [-8.69, -3.34, 20.13], [-5.79, -1.67, 21.46], [-7.24, -4.18, 21.46], [-4.35, -2.51, 22.73], [-7.23, -2.5, 22.73], [-7.23, -0.83, 24.01], [-8.7, -3.35, 23.99], [-5.79, -1.67, 25.34], [-7.25, -4.18, 25.29], [-7.29, -0.86, 26.64], [-8.66, -3.32, 26.56], [-7.27, -2.52, 27.65], [-5.75, 0.02, 7.59], [-7.21, 0.85, 8.42], [-8.71, -1.68, 8.5], [-8.7, 1.67, 9.75], [-10.12, -0.83, 9.81], [-7.25, 0.83, 11.09], [-8.67, -1.66, 11.12], [-5.79, -0.01, 12.36], [-8.68, 0.01, 12.36], [-8.69, 1.67, 13.63], [-10.14, -0.84, 13.63], [-7.24, 0.84, 14.95], [-8.69, -1.67, 14.95], [-8.69, 1.67, 16.27], [-10.14, -0.84, 16.27], [-5.79, 0.0, 17.54], [-8.69, 0.0, 17.54], [-7.24, 0.84, 18.81], [-8.69, -1.67, 18.81], [-8.69, 1.67, 20.13], [-10.14, -0.84, 20.13], [-7.24, 0.84, 21.46], [-8.69, -1.67, 21.46], [-5.8, -0.0, 22.74], [-8.68, 0.01, 22.73], [-8.68, 1.68, 24.01], [-10.15, -0.84, 23.98], [-7.23, 0.84, 25.35], [-8.7, -1.67, 25.29], [-8.74, 1.65, 26.63], [-10.1, -0.81, 26.56], [-8.71, -0.01, 27.71], [-10.09, -2.49, 7.59], [-11.55, -1.66, 8.42], [-4.36, 0.82, 8.5], [-13.04, -0.84, 9.75], [-5.78, 1.68, 9.81], [-11.6, -1.68, 11.09], [-4.33, 0.84, 11.12], [-10.14, -2.51, 12.36], [-13.02, -2.5, 12.36], [-13.03, -0.84, 13.63], [-5.79, 1.67, 13.63], [-11.58, -1.67, 14.95], [-4.34, 0.84, 14.95], [-13.03, -0.84, 16.27], [-5.79, 1.67, 16.27], [-10.14, -2.51, 17.54], [-4.34, 2.51, 17.54], [-11.58, -1.67, 18.81], [-4.34, 0.84, 18.81], [-13.03, -0.84, 20.13], [-5.79, 1.67, 20.13], [-11.58, -1.67, 21.46], [-4.34, 0.84, 21.46], [-10.14, -2.51, 22.73], [-13.02, -2.5, 22.73], [-13.02, -0.83, 24.0], [-5.8, 1.67, 23.99], [-11.58, -1.67, 25.34], [-4.35, 0.83, 25.3], [-13.07, -0.86, 26.61], [-5.76, 1.7, 26.57], [-4.38, 2.49, 27.72], [-7.2, 2.53, 7.59], [-8.66, 3.36, 8.42], [-10.16, 0.82, 8.5], [-10.15, 4.17, 9.75], [-11.57, 1.68, 9.81], [-8.7, 3.34, 11.09], [-10.12, 0.84, 11.12], [-7.24, 2.5, 12.36], [-10.12, 2.51, 12.36], [-10.14, 4.18, 13.63], [-11.58, 1.67, 13.63], [-8.69, 3.34, 14.95], [-10.14, 0.84, 14.95], [-10.14, 4.18, 16.27], [-11.58, 1.67, 16.27], [-7.24, 2.51, 17.54], [-10.14, 2.51, 17.54], [-8.69, 3.34, 18.81], [-10.14, 0.84, 18.81], [-10.14, 4.18, 20.13], [-11.58, 1.67, 20.13], [-8.69, 3.34, 21.46], [-10.14, 0.84, 21.46], [-7.25, 2.5, 22.74], [-10.13, 2.51, 22.73], [-1.44, -0.83, 24.01], [-11.6, 1.67, 23.98], [-8.68, 3.35, 25.34], [-10.14, 0.83, 25.28], [-1.49, -0.86, 26.63], [-11.55, 1.69, 26.55], [-10.15, 2.5, 27.67], [-11.54, 0.02, 7.59], [-13.0, 0.85, 8.42], [-5.81, 3.33, 8.5], [-14.49, 1.67, 9.75], [-15.92, -0.83, 9.81], [-13.04, 0.83, 11.09], [-14.46, -1.66, 11.12], [-11.58, -0.01, 12.36], [-14.47, 0.01, 12.36], [-14.48, 1.67, 13.63], [-7.24, 4.18, 13.63], [-13.03, 0.84, 14.95], [-14.48, -1.67, 14.95], [-14.48, 1.67, 16.27], [-7.24, 4.18, 16.27], [-11.58, 0.0, 17.54], [-14.48, 0.0, 17.54], [-13.03, 0.84, 18.81], [-14.48, -1.67, 18.81], [-14.48, 1.67, 20.13], [-7.24, 4.18, 20.13], [-13.03, 0.84, 21.46], [-14.48, -1.67, 21.46], [-11.59, -0.0, 22.73], [-14.47, 0.0, 22.73], [-5.79, -3.34, 24.0], [-7.25, 4.17, 23.99], [-13.02, 0.84, 25.33], [-5.8, 3.34, 25.29], [-14.52, 1.65, 26.62], [-15.89, -0.81, 26.56], [-14.5, -0.01, 27.66], [-13.38, 1.35, 42.8], [-4.28, -1.51, 41.52], [-11.31, 2.07, 40.27], [-13.37, 1.36, 37.6], [-4.27, -1.51, 36.33], [-11.31, 2.07, 35.06], [-13.35, 1.34, 32.52], [-4.24, -1.53, 31.26], [-11.27, 2.05, 29.98], [-9.66, 0.64, 42.8], [-9.24, 2.79, 41.52], [-7.59, 1.35, 40.27], [-9.65, 0.64, 37.6], [-9.24, 2.79, 36.33], [-7.58, 1.36, 35.06], [-9.64, 0.62, 32.53], [-9.23, 2.77, 31.27], [-7.6, 1.32, 29.97], [-12.14, -2.23, 42.8], [-11.73, -0.08, 41.52], [-10.07, -1.51, 40.27], [-12.13, -2.23, 37.6], [-11.72, -0.08, 36.33], [-10.06, -1.51, 35.06], [-12.1, -2.24, 32.52], [-11.68, -0.1, 31.25], [-10.03, -1.53, 29.95], [-8.42, -2.95, 42.8], [-8.0, -0.8, 41.52], [-6.35, -2.23, 40.27], [-8.41, -2.94, 37.6], [-7.99, -0.79, 36.33], [-6.34, -2.23, 35.06], [-8.4, -2.97, 32.53], [-8.0, -0.81, 31.28], [-6.34, -2.25, 30.01], [-2.21, -0.8, 42.8], [-10.49, -3.66, 41.52], [-8.83, 4.94, 40.27], [-2.2, -0.79, 37.6], [-10.48, -3.66, 36.33], [-8.82, 4.94, 35.06], [-2.18, -0.81, 32.53], [-10.44, -3.68, 31.26], [-8.82, 4.92, 29.95], [-7.18, 3.5, 42.8], [-15.45, 0.64, 41.52], [-13.8, -0.8, 40.27], [-7.17, 3.51, 37.6], [-15.44, 0.64, 36.33], [-13.79, -0.79, 35.06], [-7.16, 3.49, 32.52], [-15.44, 0.62, 31.27], [-13.75, -0.83, 30.0], [-5.94, -0.08, 42.8], [-5.52, 2.07, 41.52], [-3.87, 0.64, 40.27], [-5.93, -0.08, 37.6], [-5.51, 2.07, 36.33], [-3.86, 0.64, 35.06], [-5.92, -0.08, 32.53], [-5.51, 2.05, 31.26], [-3.81, 0.61, 29.99]], "largest_force_eV_per_A": 0.02}, "notes_on_the_results": {"warnings": ["Alone, the slab of LiNbO₂ has states deep in its gap, as a face that isn't fully reconstructed does. Its bare levels, the dipole and the work may therefore be far from a real surface's, and so may the line-up where the crystals hardly bond.", "The Fermi level has reached r²SCAN's own valence band, whose carriers hold it back, so the barriers are less sure. The edges are read just behind the relaxed atoms.", "PtSe₂ has few states at its Fermi level, which its faces, strain or doping can therefore move, and it's calculated without spin–orbit coupling. On this k-mesh its slab shows a gap of 0.28 eV, within which that level is unsure, and the standard errors allow half of it.", "The calculated cell of PtSe₂ differs in shape from its measured one by over 5%, so the fit and the strains may not be the real crystal's."]}, "run_times": ["structure search with the learned potential PET-MAD and D3 (255 atoms): 608 s on 16 vCPUs (AMD EPYC).", "r²SCAN+rVV10 potentials and edges of a bulk crystal in our DFT code (8 atoms): 8 s on 16 vCPUs (AMD EPYC).", "HSE06 band edges of a bulk crystal in our DFT code (8 atoms): 5 s on 16 vCPUs (AMD EPYC).", "r²SCAN+rVV10 relaxation of a slab in our DFT code, 2 runs (63 to 255 atoms): 38 to 1,462 s each on 16 vCPUs (AMD EPYC).", "r²SCAN+rVV10 single point of a slab in our DFT code (255 atoms): 562 s on 60 vCPUs (Intel Xeon).", "r²SCAN+rVV10 relaxation of a slab in our DFT code (192 atoms): 359 s on 16 vCPUs (AMD EPYC).", "r²SCAN+rVV10 single point of a slab in our DFT code (192 atoms): 1,212 s on 16 vCPUs (AMD EPYC).", "r²SCAN+rVV10 single point of a slab in our DFT code (63 atoms): 100 s on 16 vCPUs (Intel Xeon)."]}